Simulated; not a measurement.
{"formula": "Mg2Hf4CN", "space_group": "P-3m1", "property": "relaxed structure and formation energy", "method": {"name": "r²SCAN", "program": "dft", "known_error": "On alloys and other crystals with few anions or none in our tests, it missed measured formation enthalpies by 0.05 eV per atom and volumes by 1.5% on average. Its competing phases and elements may have used any of our builds. Put on one zero, their energies agreed within 0.13 meV per atom in nine of ten, but about one magnetic run in fifty ended in another state."}, "notes": ["A learned potential took the relaxation's first steps, and DFT finished it. No distortion of lower symmetry was looked for, except any that an order of spins or orbitals brings, so the crystal may be unstable against one.", "The values with spin–orbit coupling rest on a further run, with no atom moved. All the others leave it out.", "The hull is built from a list of measured and predicted phases of these elements, in the same method. Most of those were relaxed by a learned potential and then loosely by DFT, which in a few left the potential's cell as it was.", "In our tests the cohesive energies of 22 transition metals missed by 0.4 eV per atom on average, and a compound carries its elements' errors in proportion.", "The states at the Fermi level are averaged over about 0.1 eV.", "A label such as Hf1 counts that element's sites, in the structure's order.", "The formation energy is relative to hcp Mg, hcp Hf, graphite and N₂ molecules.", "Our list of phases has no other structure of this formula, so none was compared."], "structure": {"cell": {"a": 3.262, "c": 15.404}, "sites": [["Mg", "2d", "1/3", "2/3", 0.2526], ["Hf", "2d", "1/3", "2/3", 0.5784], ["Hf", "2d", "1/3", "2/3", 0.9198], ["C", "1a", 0, 0, 0], ["N", "1b", 0, 0, 0.5]], "relaxed_in": "r²SCAN", "before_relaxation": {"source": "a calculated one from the Open Quantum Materials Database", "space_group": "P-3m1", "cell": {"a": 3.269, "c": 15.345}, "sites": [["Mg", "2d", "1/3", "2/3", 0.2522], ["Hf", "2d", "1/3", "2/3", 0.5789], ["Hf", "2d", "1/3", "2/3", 0.9195], ["C", "1a", 0, 0, 0], ["N", "1b", 0, 0, 0.5]]}}, "values": {"formation_energy_eV_per_atom": -0.735, "energy_above_hull_meV_per_atom": 75, "cohesive_energy_eV_per_atom": 5.89, "band_gap_eV": 0.0, "states_at_fermi_level_per_eV_per_atom": 0.45, "unenhanced_sommerfeld_coefficient_mJ_per_K2_per_mol_of_atoms": 1.06, "density_g_per_cm3": 9.23, "volume_Å3_per_atom": 17.74, "magnetic_order": "none", "formation_energy_with_spin_orbit_eV_per_atom": -0.737, "band_gap_with_spin_orbit_eV": 0.0, "states_at_fermi_level_with_spin_orbit_per_eV_per_atom": 0.46, "dimensions_of_bonding": 3, "is_polar": false, "nearest_neighbours_Å": {"Hf–N": 2.24, "Hf–C": 2.25, "Mg–Hf": 3.21}, "neighbours": {"Mg": "6 Hf (3 at 3.21 and 3 at 3.26 Å) and 6 Mg at 3.26 Å [anticuboctahedron]", "Hf1": "3 N at 2.24 Å, 9 Hf (3 at 3.06 and 6 at 3.26 Å) and 3 Mg at 3.21 Å", "Hf2": "3 C at 2.25 Å, 9 Hf (3 at 3.11 and 6 at 3.26 Å) and 3 Mg at 3.26 Å", "C": "6 Hf at 2.25 Å [CHf₆ octahedron]", "N": "6 Hf at 2.24 Å [NHf₆ octahedron, angles 86 to 94°]"}, "lowest_mixture_of_other_formulas": [{"formula": "Hf3N", "space_group": "P6_322", "share_of_atoms": 0.417, "formation_energy_eV_per_atom": -1.051, "structure_is_from": "Alexandria"}, {"formula": "Mg", "share_of_atoms": 0.25}, {"formula": "Hf3C2", "space_group": "Fddd", "share_of_atoms": 0.208, "formation_energy_eV_per_atom": -0.929, "structure_is_from": "Alexandria"}, {"formula": "Hf3C2N", "space_group": "Immm", "share_of_atoms": 0.125, "formation_energy_eV_per_atom": -1.428, "structure_is_from": "Alexandria"}], "energy_above_that_mixture_meV_per_atom": 75}, "notes_on_the_results": {"notes": ["Through its 3 N, Hf1 shares edges with 3 Hf, and corners with 9 Hf (Hf–N–Hf 94 to 180°). Through its 3 C, Hf2 shares edges with 3 Hf, and corners with 9 Hf (Hf–C–Hf 93 to 180°). That count leaves out Mg.", "No lower state came from starting with parallel spins."]}, "run_times": {"relaxation_and_ground_state": ["The learned potential PET-MAD, first guess at the structure, which DFT may not use (8 atoms): 9 s on 4 vCPUs (AMD EPYC).", "r²SCAN single point, 5 runs (8 atoms): from 8 s (288 k-points, light settings) to 15 s (900 k-points) on 4 vCPUs (AMD EPYC), summing to 63 s.", "r²SCAN relaxation (8 atoms, 288 k-points, 6 steps): 18 s on 4 vCPUs (AMD EPYC).", "r²SCAN single point with band energies (8 atoms, 288 k-points, bands at 182 k-points): 9 s on 16 vCPUs (AMD EPYC).", "r²SCAN single point with density of states (8 atoms, 162 k-points, 1,296-point k-mesh for the density of states): 18 s on 4 vCPUs (AMD EPYC).", "r²SCAN+SOC single point with density of states (8 atoms, 162 k-points, 1,296-point k-mesh for the density of states): 16 s on 16 vCPUs (AMD EPYC).", "Together these used 14 vCPU-minutes."]}}